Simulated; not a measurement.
{"formula": "RbAgPdCl6", "space_group": "P312", "property": "orbital make-up of the electronic states", "method": {"name": "r²SCAN+rVV10, with Löwdin's projections of the states", "program": "our DFT code", "known_error": "In our tests on 61 crystals, our DFT code and VASP agreed within 0.05 eV on a centre and 1 point on a share nine times in ten, but another choice of orbitals often changes a share by 10 to 60% of itself, and typically moves a centre by 0.1 eV, or by 0.3 for an early metal's d and 0.7 for a metal's p."}, "notes": ["Our DFT code projects the states on free atoms' orbitals, made orthogonal by Löwdin's method, and our own script averages over energy, so counts and shares are approximate.", "A shell's centre is the mean energy of the middle 80% of its filled states, over all its element's atoms, and its marks are the means around their 10% and 90% points. Its count includes its share of the bonds, so a formally empty shell has one too.", "Energies are from the valence-band top, and states are counted down to −12 eV, or −17 for Rb 4p and Cl 3p. A shell may have gaps between its marks, so its centre is a mean and needn't be a level. Weight in a distant band can pull a mark far out, and the centre too.", "The shares of the highest filled and the lowest empty state are means over any states that are degenerate with them. Those within 0.3 eV can differ, since a flatter band nearby can outweigh that state.", "The rest of the states lies in shells that aren't named, such as most elements' outer s, or in no orbital, as between the atoms. Most metals' empty p shells aren't projected on, so their neighbours' counts and shares take in part of that weight.", "These states are calculated without spin–orbit coupling, which would split Rb 4p.", "The remaining notes are on the crystal's structure and ground state.", "r²SCAN+rVV10 puts Cu's and Ag's filled d levels too high, so such a compound's gap is typically 1 to 2 eV too narrow, and can close."], "structure": {"cell": {"a": 6.697, "c": 6.797}, "sites": [["Rb", "1a", 0, 0, 0], ["Ag", "1d", "1/3", "2/3", 0.5], ["Pd", "1f", "2/3", "1/3", 0.5], ["Cl", "6l", 0.3907, 0.0418, 0.6985]], "relaxed_in": "r²SCAN+rVV10", "starting_structure": "a calculated one from the Alexandria database"}, "values": {"filled_shells": {"Rb 4p": {"electrons_per_atom": 6.0, "centre_eV": -9.56, "lower_mark_eV": -9.6, "upper_mark_eV": -9.5}, "Ag 4d": {"electrons_per_atom": 9.9, "centre_eV": -1.6, "lower_mark_eV": -3.1, "upper_mark_eV": -0.1}, "Pd 4d": {"electrons_per_atom": 8.2, "centre_eV": -4.32, "lower_mark_eV": -5.5, "upper_mark_eV": -1.6}, "Cl 3p": {"electrons_per_atom": 5.4, "centre_eV": -2.52, "lower_mark_eV": -4.9, "upper_mark_eV": -0.9}}, "shares_within_0.3_eV_of_the_valence_band_top_percent": {"Cl 3p": 50, "Ag 4d": 46, "Pd 4d": 2, "the rest": 2}, "shares_within_0.3_eV_of_the_conduction_band_bottom_percent": {"Cl 3p": 60, "Pd 4d": 34, "Ag 4d": 2, "the rest": 5}, "shares_of_the_highest_filled_state_percent": {"Cl 3p": 52, "Ag 4d": 45, "Pd 4d": 2, "the rest": 1}, "shares_of_the_lowest_empty_state_percent": {"Cl 3p": 58, "Pd 4d": 36, "Ag 4d": 1, "the rest": 5}}, "ground_state": {"method": "r²SCAN+rVV10", "program": "our DFT code", "energy_above_hull_meV_per_atom": 90, "magnetic_order": "none"}, "notes_on_the_results": {"notes": ["The highest energy at which Rb 4p holds most of the states is −9.50 eV, and the next band begins 3.95 eV above that."]}, "run_times": {"this_property": ["Our DFT code, r²SCAN+rVV10 single point with density of states (9 atoms, 5×5×5 k-mesh, 800-point k-mesh for the density of states): 25 s on 16 vCPUs (Intel Xeon)."]}}